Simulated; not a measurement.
{"formula": "La6RhIr", "space_group": "P-31c", "property": "electric field gradients and quadrupole couplings", "method": {"name": "r²SCAN", "program": "dft", "known_error": "These runs use's own PAW data, which differ from the ground state's."}, "notes": ["The gradients are for atoms at rest. Vzz is the tensor's principal value of largest size. A coupling is the size of eQVzz/h, for the isotope's tabulated quadrupole moment Q (Stone, IAEA, INDC(NDS)-0833, 2021).", "Spin–orbit coupling is left out, which can move the gradients at and beside Ir. In our tests it moved some heavy elements' by next to nothing, and Bi's in Bi₂Se₃ by over half."], "caution": "Some of these results are doubtful; see the notes after them.", "structure": {"cell": {"a": 6.968, "c": 13.486}, "sites": [["La", "12i", -0.0004, 0.3348, 0.6247], ["Rh", "2b", 0, 0, 0], ["Ir", "2c", "1/3", "2/3", 0.25]], "relaxed_in": "r²SCAN", "starting_structure": "a calculated one from the Alexandria database"}, "values": {"sites": {"La": {"Vzz_1e21_V_per_m2": -8.72, "asymmetry": 0.47, "isotope": "139La", "quadrupole_coupling_size_MHz": 43.5, "highest_NQR_line_MHz": 9.1}, "Rh": {"Vzz_1e21_V_per_m2": 0.38, "asymmetry": 0.0}, "Ir": {"Vzz_1e21_V_per_m2": 0.54, "asymmetry": 0.0, "Vzz_axis": "along c", "isotope": "191Ir", "quadrupole_coupling_size_MHz": 10.6, "highest_NQR_line_MHz": 5.29}}}, "ground_state": {"method": "r²SCAN", "program": "dft", "energy_above_hull_meV_per_atom": 61, "magnetic_order": null}, "notes_on_the_results": {"notes": ["At Ir, a coarser mesh of k-points changes the gradient by 25%.", "By Löwdin's projections in the DFT code, Ir's d orbitals hold 8.04 electrons, and dxy + dx²−y² − (dxz + dyz)/2 − dz² is 0.00, with z along the axis of Vzz. These counts move charge from anions to cations, so they compare only between sites with like neighbours, and to about 0.03 electron. A positive imbalance makes Vzz more positive, but uneven p orbitals, which aren't counted, often outweigh it.", "The gradient at Ir is less sure than the known error says.", "At La and Rh, a coarser mesh of k-points may change the gradient by up to a quarter, or by 0.04 × 10²¹ V/m² where it is small."]}, "run_times": {"this_property": ["r²SCAN single point with electric field gradients (16 atoms, 405 k-points): 1.8 min on 4 vCPUs (Intel Xeon).", "r²SCAN single point with electric field gradients on a coarser k-mesh as a check (16 atoms, 196 k-points): 69 s on 4 vCPUs (Intel Xeon).", "r²SCAN single point (16 atoms, 196 k-points): 27 s on 16 vCPUs (Intel Xeon).", "Together these used 19 vCPU-minutes."]}}